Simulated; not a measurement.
{"formula": "Sc2(SO3)3", "space_group": "P6_3/m", "property": "refractive index and optical absorption", "method": {"name": "r²SCAN by independent particles, moved to HSE06's gap, without excitons, local fields, phonons or spin–orbit coupling", "program": "dft", "known_error": "In our tests on 54 crystals with direct gaps over 1.2 eV, it missed the refractive index measured below the gap by 3% on average, while Abbe numbers were about a quarter too high, and absorption near the edge was often only half the measured."}, "notes": ["Coordinates of k are in the reciprocal axes of the conventional cell.", "The remaining notes are on the crystal's structure and ground state.", "The gap in r²SCAN is typically 20 to 30% too narrow, by our tests."], "values": {"refractive_index_at_long_wavelengths": 1.71, "electronic_permittivity": 2.93, "refractive_index_at_589_nm": 1.74, "refractive_index_at_589_nm_by_polarisation": {"across c": 1.71, "along c": 1.79}, "birefringence_at_long_wavelengths": 0.077, "birefringence_at_589_nm": 0.08, "abbe_number": 40, "onset_of_direct_absorption_at_1_per_μm_eV": 5.31, "onset_above_band_gap_eV": 0.21, "onset_of_direct_absorption_at_10_per_μm_eV": 5.95, "direct_absorption_at_589_nm_per_μm": 0, "efficiency_of_an_ideal_solar_cell_0.5_μm_thick_by_direct_absorption_percent": 0.0}, "structure": {"cell": {"a": 8.07, "c": 7.599}, "sites": [["Sc", "4f", "1/3", "2/3", 0.0425], ["S", "6h", 0.3162, 0.0345, 0.25], ["O", "6h", 0.1306, 0.4973, 0.25], ["O", "12i", 0.1516, 0.7259, 0.5903]], "relaxed_in": "r²SCAN", "starting_structure": "a guess, made by putting other elements into another crystal's structure, and relaxing or resizing it with learned potentials"}, "ground_state": {"method": "r²SCAN", "program": "dft", "energy_above_hull_meV_per_atom": 107, "magnetic_order": "none"}, "notes_on_the_results": {"notes": ["Every transition is moved up by 1.27 eV, which makes the least direct gap 5.23 eV, as in HSE06. The band gap in HSE06 is 5.11 eV, and without phonons nothing is absorbed between the two.", "The transition across r²SCAN's least direct gap, at a point near k = (0.2, 0.13, 0), is weak: its Kane energy 2|p|²/m is 0.01 eV, as a mean over polarisations (0.02 across c and 0.00 along c). The first transition at that point whose mean Kane energy is 1 eV or more lies 1.99 eV higher.", "Some polarisation reaches 1 per μm at 5.28 eV, and at 5.78 eV all of them do, a spread of 0.50 eV. By axis, it is first reached at 5.28 eV across c and 5.78 eV along c. In between, the strongest absorption falls back to 1.4 per μm, at 5.38 eV.", "Up to 12 eV, the mean ε₂, smoothed by 0.1 eV, has peaks of 1.2 at 6.3 eV, 5.2 at 7.5 eV, 3.4 at 8.9 eV and 2.4 at 10.1 eV.", "The onsets share the error of HSE06's gap. In our tests on crystals other than halides to which it gave 4 to 6 eV, HSE06 missed 14 measured band gaps by 0.4 eV on average, nearly always too narrow, and 28 edges of absorption by as much, either way."]}, "run_times": {"this_property": ["HSE06 single point with band energies (28 atoms, 3×3×3 k-mesh, bands at 6 k-points): 28 s on 16 vCPUs (AMD EPYC).", "r²SCAN single point with independent-particle optics (28 atoms, 4×4×4 k-mesh, 203 bands, k·p interpolation between the k-points): 83 s on 4 vCPUs (AMD EPYC).", "r²SCAN single point with independent-particle optics (28 atoms, 4×4×4 k-mesh, 1 k-point for the optics, 71 empty bands): 34 s on 4 vCPUs (AMD EPYC).", "Together these used 15 vCPU-minutes."]}}